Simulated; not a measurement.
{"formula": "ScZrAuZn", "space_group": "Pmm2", "property": "plasma frequency and Fermi velocity", "method": {"name": "r²SCAN", "program": "The DFT code and BoltzTraP2 26.3.1", "known_error": "In our tests on 28 metals, its plasma frequencies missed the measured ones by 13% in the median and were mostly too high, most of all in the magnets Fe and FeSn, at 1.7 and 2.6 times the measured."}, "notes": ["BoltzTraP2 interpolated the bands from 126 irreducible k-points. The sums over the Fermi surface are at 300 K, without spin–orbit coupling. The plasma frequency is Drude's, unscreened. All electrons are taken to have one mean free path λ, which isn't calculated. Correlations that make electrons heavier are left out.", "These are the figures of the magnetic order that is given, and can change much with that order.", "The remaining notes are on the crystal's structure and ground state.", "r²SCAN can give a metal moments that are too large, or that the real one lacks, and can choose the wrong order."], "caution": "The crystal's structure or ground state is in some doubt; see the notes after the results.", "structure": {"cell": {"a": 3.343, "b": 6.745, "c": 6.742}, "sites": [["Sc", "2g", 0, 0.2409, 0], ["Zr", "2g", 0, 0.2663, 0.4891], ["Au", "1c", 0.5, 0, 0.7386], ["Au", "1d", 0.5, 0.5, 0.7869], ["Zn", "1c", 0.5, 0, 0.2603], ["Zn", "1d", 0.5, 0.5, 0.2239]], "relaxed_in": "r²SCAN", "starting_structure": "a calculated one from the Alexandria database"}, "values": {"plasma_frequency_eV": 2.66, "rms_fermi_velocity_1e5_m_per_s": 3.22, "resistivity_times_mean_free_path_1e-16_ohm_m2": 24.3, "lowest_plasma_frequency_eV": 1.91, "highest_plasma_frequency_eV": 3.35, "resistivity_times_mean_free_path_along_best_axis_1e-16_ohm_m2": 16.4, "resistivity_times_mean_free_path_along_worst_axis_1e-16_ohm_m2": 41.6}, "ground_state": {"method": "r²SCAN", "program": "dft", "energy_above_hull_meV_per_atom": 69, "magnetic_order": "antiferromagnetic", "kind_of_order_is_decided_in_this_method": false}, "notes_on_the_results": {"notes": ["The plasma frequency is 3.35 eV along a, 2.52 along b and 1.91 along c, with a root mean square of 2.66. On their own k-mesh, these sums have 0.50 states per eV and atom at the Fermi level.", "The resistivity times λ is 16.4 × 10⁻¹⁶ Ω m² along a, 26.2 along b and 41.6 along c, with a harmonic mean of 24.3.", "The remaining notes are on the crystal's structure and ground state.", "The crystal's relaxation began in space group P4mm with 4 atoms in the primitive cell, and didn't keep that symmetry.", "The magnetic order is undecided, since the lowest states are too close to rank with confidence."]}, "run_times": {"this_property": ["r²SCAN single point with band energies, 3 runs (16 atoms, 768 k-points, spin-polarised): from 1.8 min (bands at 52 k-points) to 3.7 min (bands at 320 k-points) on 16 vCPUs (AMD EPYC), summing to 7.8 min.", "BoltzTraP2, band interpolation and Boltzmann transport, 2 runs (16 atoms, 20 bands): 4 s (52 irreducible k-points) and 4 s (126 irreducible k-points) on 4 vCPUs (AMD EPYC).", "Together these used 2.1 vCPU-hours."]}}